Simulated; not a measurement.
{"formula": "NiAuF", "space_group": "Cmc2_1", "property": "electric field gradients and quadrupole couplings", "method": {"name": "r²SCAN", "program": "our DFT code", "known_error": "These runs use our DFT code's usual PAW data, as the ground state did."}, "notes": ["The gradients are for atoms at rest. Vzz is the tensor's principal value of largest size. A coupling is the size of eQVzz/h, for the isotope's tabulated quadrupole moment Q (Stone, IAEA, INDC(NDS)-0833, 2021).", "Spin–orbit coupling is left out, which can move the gradients at and beside Au. In our tests it moved some heavy elements' by next to nothing, and Bi's in Bi₂Se₃ by over half.", "The gradients are those of the magnetic state, whose order, uneven filling of the orbitals or slight distortion can give a site a gradient or an asymmetry that the structure's symmetry forbids. Where it makes a site's atoms differ, the largest is given. An NQR line leaves out the hyperfine field of that order, which would split it.", "The remaining notes are on the crystal's structure and ground state.", "Without a U, r²SCAN can turn an insulating oxide or halide with moments into a metal.", "r²SCAN can give a metal moments that are too large, or that the real one lacks, and can choose the wrong order."], "caution": "Some of these results are doubtful; see the notes after them.", "structure": {"cell": {"a": 2.806, "b": 12.073, "c": 5.212}, "sites": [["Ni", "4a", 0, 0.1529, 0], ["Au", "4a", 0, 0.4777, 0.2005], ["F", "4a", 0, 0.2644, 0.7041]], "relaxed_in": "r²SCAN", "starting_structure": "a calculated one from the Alexandria database"}, "values": {"sites": {"Ni": {"Vzz_1e21_V_per_m2": 5.49, "asymmetry": 0.13, "isotope": "61Ni", "quadrupole_coupling_size_MHz": 21.5, "highest_NQR_line_MHz": 10.8}, "Au": {"Vzz_1e21_V_per_m2": 34.1, "asymmetry": 0.45, "Vzz_axis": "at 72° to its shortest bond (to Ni)", "isotope": "197Au", "quadrupole_coupling_size_MHz": 451, "highest_NQR_line_MHz": 233}, "F": {"Vzz_1e21_V_per_m2": 9.75, "asymmetry": 0.94}}}, "ground_state": {"method": "r²SCAN", "program": "our DFT code", "energy_above_hull_meV_per_atom": 277, "magnetic_order": "antiferromagnetic"}, "notes_on_the_results": {"notes": ["By Löwdin's projections in our DFT code, Au's d orbitals hold 9.74 electrons, and dxy + dx²−y² − (dxz + dyz)/2 − dz² is −0.08, with z along the axis of Vzz. These counts move charge from anions to cations, so they compare only between sites with like neighbours, and to about 0.03 electron. A positive imbalance makes Vzz more positive, but uneven p orbitals, which aren't counted, often outweigh it.", "The gradient at Au is less sure than the known error says. Those of linear gold(I) were 11 to 38% too small, and those of square-planar gold(III) up to 1.9 mm/s off, most of all where the measured one is near zero.", "The gradient at Ni is less sure than the known error says. In our repeats of gradients over 0.3 × 10²¹ V/m² that passed our other checks, our DFT code's and VASP's sizes differed by over a quarter at 17 of 48 sites of Ni, against 4% of the sites of most other elements.", "At Ni and F, a coarser mesh of k-points may change the gradient by up to a quarter, or by 0.04 × 10²¹ V/m² where it is small.", "Where the asymmetry is near 1, Vzz's sign and axis say little."]}, "run_times": {"this_property": ["Our DFT code, r²SCAN single point with electric field gradients (6 atoms, 4,800 k-points, spin-polarised): 4.0 min on 16 vCPUs (Intel Xeon).", "Our DFT code, r²SCAN single point with electric field gradients on a coarser k-mesh as a check (6 atoms, 2,160 k-points, spin-polarised): 5.3 min on 4 vCPUs (Intel Xeon).", "Our DFT code, r²SCAN single point (6 atoms, 960 k-points, spin-polarised): 59 s on 16 vCPUs (AMD EPYC).", "Together these used 1.7 vCPU-hours."]}}